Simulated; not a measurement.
{"formula": "Sr3Al3NbSi2O14", "space_group": "P321", "property": "refractive index and optical absorption", "method": {"name": "r²SCAN by independent particles, moved to HSE06's gap, without excitons, local fields, phonons or spin–orbit coupling", "program": "dft", "known_error": "In our tests on 54 crystals with direct gaps over 1.2 eV, it missed the refractive index measured below the gap by 3% on average, while Abbe numbers were about a quarter too high, and absorption near the edge was often only half the measured."}, "notes": ["The onsets share the error of HSE06's gap. In our tests on 35 oxides of early transition metals to which it gave over 4 eV, HSE06's gap was always wider than the measured one, mostly an edge of absorption, by 1.0 eV on average.", "The remaining notes are on the crystal's structure and ground state.", "In a wide-gap oxide of Ti, V, Nb, Ta, Mo or W, the gap in r²SCAN is typically 0 to 15% below the measured edge of absorption, by our tests."], "values": {"refractive_index_at_long_wavelengths": 1.75, "electronic_permittivity": 3.05, "refractive_index_at_589_nm": 1.77, "refractive_index_at_589_nm_by_polarisation": {"across c": 1.76, "along c": 1.79}, "birefringence_at_long_wavelengths": 0.025, "birefringence_at_589_nm": 0.027, "abbe_number": 47, "onset_of_direct_absorption_at_1_per_μm_eV": 5.68, "onset_above_band_gap_eV": 0.03, "onset_of_direct_absorption_at_10_per_μm_eV": 5.69, "direct_absorption_at_589_nm_per_μm": 0, "efficiency_of_an_ideal_solar_cell_0.5_μm_thick_by_direct_absorption_percent": 0.0}, "structure": {"cell": {"a": 8.229, "c": 5.009}, "sites": [["Sr", "3e", 0.426, 0, 0], ["Al", "3f", 0.7421, 0, 0.5], ["Nb", "1a", 0, 0, 0], ["Si", "2d", "1/3", "2/3", 0.4708], ["O", "2d", "1/3", "2/3", 0.7896], ["O", "6g", 0.1026, 0.2231, 0.7632], ["O", "6g", 0.1649, 0.6938, 0.3412]], "relaxed_in": "r²SCAN", "starting_structure": "a calculated one from the Materials Cloud three-dimensional crystals database, as copied in the data set Massive Atomic Diversity"}, "ground_state": {"method": "r²SCAN", "program": "dft", "energy_above_hull_meV_per_atom": 0, "magnetic_order": "none"}, "notes_on_the_results": {"notes": ["Every transition is moved up by 1.13 eV, which makes the least direct gap 5.68 eV, as in HSE06. The band gap in HSE06 is 5.65 eV, and without phonons nothing is absorbed between the two.", "The transition across r²SCAN's least direct gap, at M, is weak: its Kane energy 2|p|²/m is 0.64 eV, as a mean over polarisations (0.00 across c and 1.9 along c). The first transition at that point whose mean Kane energy is 1 eV or more lies 1.49 eV higher. But absorption is strong just above that gap, so the transition across the least direct gap doesn't describe the edge.", "The polarisations' onsets lie close together: their spread, from where one reaches 1 per μm to where all do, is 0.07 eV.", "Up to 13 eV, the mean ε₂, smoothed, has peaks of 1.8 at 6.2 eV, 1.7 at 7.5 eV and 3.8 at 11.0 eV."]}, "run_times": {"this_property": ["HSE06 single point with band energies (23 atoms, 36 k-points, bands at 5 k-points): 76 s on 16 vCPUs (AMD EPYC).", "r²SCAN single point with independent-particle optics, 2 runs (23 atoms, 72 k-points): 34 s (1 k-point for the optics, 62 empty bands) and 17 min (86 empty bands) on 4 vCPUs.", "Together these used 90 vCPU-minutes."]}}